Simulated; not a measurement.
{"formula": "AgHgAsS3", "space_group": "Cc", "property": "lattice thermal conductivity", "of": {"temperature_K": 600}, "method": {"name": "the phonons' Boltzmann equation with three-phonon, four-phonon and isotope scattering, and wave-like tunnelling between branches, on forces from r²SCAN", "program": "The DFT code, phono3py 4.13 and FourPhonon 1.3, with our own scripts for the force constants", "known_error": "In our tests near 300 K, some in PBEsol, crystals that were too anharmonic for this method or had imaginary modes came out at 0.3 to 4 times the measured value."}, "notes": ["Wavevectors q are in the reciprocal axes of the conventional cell.", "The values leave out spin–orbit coupling.", "The remaining notes are on the crystal's structure and ground state.", "r²SCAN puts Cu's and Ag's filled d levels too high, so such a compound's gap is typically 0.6 to 1.1 eV too narrow, and can close."], "caution": "Some of these results are doubtful; see the notes after them.", "values": {"conductivity_W_per_m_K": null}, "structure": {"cell": {"a": 6.701, "b": 11.339, "c": 7.848, "beta": 114.13}, "sites": [["Ag", "4a", 0, 0.0195, 0], ["Hg", "4a", 0.0231, 0.3189, 0.5332], ["As", "4a", 0.0278, 0.3528, 0.0485], ["S", "4a", 0.3953, 0.375, 0.1936], ["S", "4a", 0.4268, 0.0093, 0.1742], ["S", "4a", 0.469, 0.2855, 0.7377]], "relaxed_in": "r²SCAN", "starting_structure": "a measured one from the Crystallography Open Database"}, "ground_state": {"method": "r²SCAN", "program": "dft", "energy_above_hull_meV_per_atom": 4, "magnetic_order": "none"}, "notes_on_the_results": {"notes": ["The conductivity isn't settled, since in displacements as large as thermal motion's at 600 K the cubic forces are 30.9% of the harmonic ones, and we trust force constants of the lattice at rest only up to 30%. The fitted force constants give no imaginary phonon.", "Its phonons' widths are on average 20.3% of their frequencies, counting none as over 100%, where we trust this perturbation theory only up to 8%. Without four-phonon scattering, whose calculated rates are unsure once they are so high, the mean width would be 10.8%. The solution itself came to 0.29 W/(m K), as a mean over directions. That and the figures below may be far off, and count as no values. In our tests, crystals that were too anharmonic mostly came out at 0.4 to 0.9 times their measured conductivities, but CuI at 4 times. The force constants were fitted to the forces in 142 randomly displaced supercells, with Born charges found by perturbation theory with r²SCAN.", "By direction, the solution came to 0.31 W/(m K) along a, 0.29 along b and 0.28 along c, and its principal values are 0.25, 0.29 and 0.32. The lowest lies 18° from the normal to a and b.", "The heat capacity is 1.79 MJ/(m³ K). In displacements as large as classical thermal motion's, the cubic forces are 31% of the harmonic ones. The strongest bonds set that figure, which says little of a loosely held atom. Over all the modes, most of which carry little heat, the phonons' widths are on average 20.3% of their frequencies, and would be 10.8% without four-phonon scattering. Four-phonon collisions make 42% of the scattering of those that carry the heat.", "Half of the heat is carried by phonons below 19 cm⁻¹, and nine tenths below 117, in a spectrum that reaches 370 and whose widest gap runs from 192 to 219. Half is carried by free paths of over 6.0 nm, in modes that hold 0.24% of the heat capacity. Half is carried by phonons that are faster than 1.4 km/s, and half by those that live longer than 3.1 ps. These medians follow whichever modes still carry the heat, so more scattering can raise them.", "By frequency, in steps of 25 cm⁻¹ from zero, the shares of the heat are 65, 15, 6, 2, 3, 1, 2, 1, 0 and 0%, with 5% above 250. By branch, counted from the lowest at each wavevector, the first 6 carry 29, 26, 17, 1, 1 and 2%, and the other 30 together 23%.", "These are the 8 modes with the largest shares of the heat on this mesh of 810 wavevectors, each with its number of equivalent wavevectors, its frequency, speed and lifetime, and their joint share: branch 1 at q = (0, 0, 1/9), ×2, 7 cm⁻¹, 1.8 km/s, 30 ps, 6.5%; branch 3 at q = (0, 1/5, 0), ×2, 20 cm⁻¹, 3.2 km/s, 4.8 ps, 4.1%; branch 3 at q = (0, 0, 1/9), ×2, 15 cm⁻¹, 2.9 km/s, 6.3 ps, 3.5%; branch 2 at q = (0, 1/5, 1/9), ×4, 12 cm⁻¹, 1.6 km/s, 11 ps, 3.5%; branch 2 at q = (1/9, 0, 0), ×2, 9 cm⁻¹, 1.5 km/s, 17 ps, 2.9%; branch 1 at q = (1/9, 0, 0), ×2, 7 cm⁻¹, 1.1 km/s, 23 ps, 2.3%; branch 3 at q = (1/9, 0, 0), ×2, 21 cm⁻¹, 3.1 km/s, 3.0 ps, 2.3%; branch 1 at q = (0, 1/5, 0), ×2, 7 cm⁻¹, 1.3 km/s, 14 ps, 2.1%. The modes nearest Γ also stand for the longer waves that the mesh misses, so their shares, and those of the lowest frequencies, depend on the mesh. The four-phonon rates are sampled at random, so the lifetime and share of a mode that is scattered mostly that way can be far off.", "It would be 33% higher without four-phonon scattering, the same with one isotope of each element, and the same by relaxation times, which treat every collision as resisting the flow. Tunnelling between modes gives 69% of it, or 0.20 W/(m K), which is left out of the shares of the heat above. Our own correction for the longest sound waves, which phono3py's mesh samples poorly, gives 6% of the conductivity. In grains of 100 nm, whose walls scatter every phonon, it is 0.28 W/(m K), or 97% as much. That includes 0.20 W/(m K) of tunnelling, which was calculated again with the walls' scattering added to the modes' widths. Of the heat in those grains, tunnelling aside, half is carried below 20 cm⁻¹ and nine tenths below 123, and the lowest three branches carry 69%. With tunnelling, the conductivity within such a grain is 0.30 W/(m K) along a, 0.28 along b and 0.28 along c. Tunnelling isn't calculated again for the mean values without four-phonon scattering and with one isotope of each element, but is held at 0.20 W/(m K).", "By the fitted force constants, the lowest optical mode at Γ is 27 cm⁻¹, with 51% of its kinetic energy on Hg, 29% on Ag and 10% on As; and the lowest mode of the waves that double the cell, at q = (1/2, 1/2, 0), is 20 cm⁻¹, with 68% of its kinetic energy on Hg and 29% on Ag. Under 40 cm⁻¹ the fit can be off by tens of cm⁻¹, and can hide a weak instability. A mode can be low because its atoms are heavy, so these shares needn't show which atom is held most loosely.", "At 600 K its phonons are strongly damped. Heat then also shifts their frequencies, which is left out, and can change the value by a third or more.", "A separate calculation of its harmonic spectrum, by frozen waves, found no imaginary mode at its own wavevectors."]}, "run_times": {"this_property": ["Drawing of randomly displaced supercells: 3 s on 4 vCPUs (Intel Xeon).", "r²SCAN single point, 124 runs: from 6 s (36 atoms, 12 k-points) to 26 s (60 atoms, 12 k-points) on 16 vCPUs (AMD EPYC), summing to 27 min.", "r²SCAN single point, 22 runs (36 atoms): from 19 s (6 k-points) to 32 s (9 k-points) on 4 vCPUs (AMD EPYC), summing to 9.8 min.", "r²SCAN DFPT permittivity and Born charges with their ground state (12 atoms, 63 k-points, further k-points of its own for the field's response): 58 s on 16 vCPUs (AMD EPYC).", "phono3py and FourPhonon, phonon Boltzmann transport with three-phonon scattering and randomly sampled four-phonon processes, after a fit of force constants to given forces (12 atoms, 810 three-phonon q-points): 9.5 min on 16 vCPUs (AMD EPYC).", "Together these used 11 vCPU-hours."]}}